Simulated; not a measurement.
{"material": "amorphous Zr₄₇Hf₄₀Sc₁₃ oxide", "family": "amorphous high-κ oxides", "design": {"base": "Zr", "second": "Hf", "second_percent": 40, "third": "Sc", "third_percent": 13, "fourth": null, "fourth_percent": 0, "nitrogen": 0}, "nominal_atomic_percent": {"Hf": 13.63, "O": 65.93, "Sc": 4.43, "Zr": 16.01}, "method": "One cell of this glass, which learned potentials quenched from the melt and DFT then relaxed. One cell's values scatter about the glass's. Springs kept the hot anions from pairing. So fast a quench leaves more disorder than a real glass has, and the composition may really crystallise or unmix. VASP then calculated the cells in r²SCAN+rVV10 at one k-point, without spin. A cell counts as relaxed if no force is over 0.15 eV/Å. A learned potential proposes how the ions follow a strain or a field, and directions in which it slides are pinned. That can leave one cell's modulus a fifth too high. The moduli are Voigt's averages, an upper bound. Neighbours are counted within 1.32 times the cation's usual distance to its three nearest anions, and their means are over the cations. The mean bond length averages each kind of bond's median. The formation energy is from the elements' crystals and molecules, whose runs had their own cutoff and k-meshes, with no correction. The electrons' responses are plain r²SCAN's. The spectrum is of independent electrons on a finer mesh, with the empty bands raised by HSE06's shift. Tauc's line is fitted where α is 30,000 to 200,000 per cm, and no gap is given where it ends well below the cells' lowest transitions. The index is at 633 nm, from ε∞ in a finite field, with that spectrum's dispersion.", "check_against_measurements": {"summary": "Against measurements on dense films and bulk glasses of oxides and oxynitrides, this method's mean error, and its root-mean-square error in a change, were: density 1% low and 5% (45 cases); Young's modulus 18% low and 21% (29 cases); index 1% high and 3% (34 cases); dielectric constant κ 3% low and 37% (76 cases); Tauc gap 13% low and 23% (31 cases, and 1 with no value). Over amorphous materials of all sorts, they were 1% high and 2% for 50 bond lengths, and 1% high and 13% for 53 coordination numbers. No formation energy or thermal conductivity was compared.", "properties": {"density": {"bar": "met", "least_change_taken_as_resolved": "12%"}, "Young's modulus": {"bar": "missed, with an error in a change of 21% (23% among films), against a bar of 11% and 64% for predicting no change", "least_change_taken_as_resolved": "26%"}, "refractive index": {"bar": "missed, with an error in a change of 4.1% among films, against a bar of 3.5% and 19% for predicting no change", "least_change_taken_as_resolved": "7%"}, "dielectric constant κ": {"bar": "missed, with an error in a change of 37% (45% among films), against a bar of 15% and 90% for predicting no change", "least_change_taken_as_resolved": "57%"}, "Tauc gap": {"bar": "missed, with an error in a change of 23%, against a bar of 9% and 39% for predicting no change", "least_change_taken_as_resolved": "26%"}, "mean bond length": {"bar": "missed, with an error in a change of 2.7% among films, against a bar of 2% and 22% for predicting no change", "least_change_taken_as_resolved": "4%"}, "mean coordination number": {"bar": "missed, with an error in a change of 13% (15% among films), against a bar of 10% and 69% for predicting no change", "least_change_taken_as_resolved": "17%"}}}, "known_limit": "In the comparison with measurements, five of nine films with much La or Zr had a calculated κ of 1.6 to 1.8 times the measured one, though two of LaLuO₃ had a third too little. So a rise in κ that comes from adding either may not be real.", "atoms_in_the_cell": {"Hf": 13, "O": 67, "Sc": 6, "Zr": 16}, "density_g_per_cm3": 6.832, "youngs_modulus_gpa": 137.293, "mean_coordination": 6.486, "mean_bond_length_angstrom": 2.125, "formation_energy_ev_per_atom": -3.718, "static_dielectric_constant": 23.212, "refractive_index": 2.152, "tauc_gap_ev": 5.24, "bulk_modulus_gpa": 131.886, "shear_modulus_gpa": 51.75, "electronic_dielectric_constant": 4.483, "hse06_gap_between_levels_at_gamma_ev": 5.226, "failures": [], "structure_from_the_learned_potential": {"cubic_cell_side_angstrom": 10.781, "positions_angstrom": {"Hf": [[7.869, 9.218, 7.878], [9.783, 7.52, 1.901], [8.782, 2.882, 1.669], [1.778, 2.971, 6.891], [6.375, 4.232, 3.955], [0.667, 9.822, 4.376], [8.969, 0.058, 2.864], [7.794, 3.415, 8.662], [10.014, 3.761, 4.43], [4.047, 8.766, 8.31], [6.665, 8.491, 2.273], [0.925, 4.622, 1.667], [4.379, 2.728, 1.366]], "O": [[3.105, 2.729, 10.359], [5.122, 2.376, 3.322], [2.3, 8.671, 3.792], [9.748, 4.548, 2.413], [2.18, 4.772, 6.014], [2.408, 3.132, 2.254], [4.887, 4.108, 5.412], [6.268, 2.029, 8.746], [8.399, 3.698, 10.608], [6.909, 3.907, 6.944], [3.076, 8.252, 1.117], [2.075, 9.125, 8.952], [8.059, 7.201, 3.101], [1.637, 7.609, 6.134], [7.14, 5.514, 9.072], [9.256, 8.213, 8.939], [9.229, 0.952, 0.919], [4.896, 8.074, 3.292], [0.98, 1.885, 8.458], [3.337, 1.749, 7.53], [0.218, 2.911, 0.669], [4.512, 4.547, 8.023], [2.658, 2.369, 5.168], [7.275, 9.85, 3.728], [7.131, 4.172, 2.036], [0.69, 6.901, 8.549], [7.358, 7.441, 6.842], [2.066, 0.372, 3.613], [8.562, 9.231, 1.493], [2.678, 5.58, 0.719], [6.789, 5.917, 4.994], [3.367, 6.817, 9.187], [4.587, 4.671, 2.673], [5.853, 1.68, 0.629], [3.2, 0.768, 1.293], [5.129, 4.298, 0.106], [1.744, 4.339, 8.532], [5.824, 6.854, 1.211], [0.113, 10.244, 2.381], [4.195, 10.588, 9.379], [1.095, 4.558, 3.784], [9.592, 4.656, 8.338], [10.291, 10.381, 8.455], [4.524, 10.477, 4.006], [9.581, 8.598, 6.368], [9.278, 2.141, 8.449], [0.778, 6.609, 2.23], [3.114, 6.235, 3.995], [5.396, 1.206, 5.88], [10.709, 2.666, 6.033], [7.63, 1.532, 2.823], [8.594, 6.543, 0.507], [0.196, 5.306, 10.582], [1.082, 10.496, 6.281], [8.078, 3.388, 4.514], [7.883, 10.364, 9.712], [6.002, 8.947, 8.652], [9.746, 0.159, 4.75], [8.043, 0.131, 6.843], [10.762, 8.309, 0.243], [10.289, 2.115, 3.053], [0.917, 0.356, 10.771], [4.351, 6.99, 6.777], [5.55, 9.818, 1.211], [10.305, 8.091, 3.917], [3.791, 9.526, 6.498], [9.917, 5.725, 5.18]], "Sc": [[3.731, 8.014, 5.073], [2.343, 6.154, 7.409], [3.328, 0.495, 5.549], [1.035, 6.589, 4.325], [1.813, 7.51, 10.457], [2.486, 0.881, 9.557]], "Zr": [[9.598, 6.316, 9.47], [0.434, 8.715, 7.62], [8.616, 7.216, 5.112], [5.159, 2.683, 7.199], [3.499, 9.857, 2.363], [6.002, 0.136, 10.234], [10.768, 3.358, 9.448], [6.162, 0.813, 4.107], [6.069, 5.821, 6.97], [3.489, 4.64, 9.762], [3.948, 6.586, 2.099], [6.905, 5.331, 0.379], [9.82, 10.153, 10.515], [1.122, 1.275, 1.837], [9.902, 0.828, 6.848], [3.151, 4.052, 4.182]]}}, "structure_relaxed_by_dft": {"cubic_cell_side_angstrom": 10.757, "positions_angstrom": {"Hf": [[7.866, 9.225, 7.848], [9.759, 7.474, 1.896], [8.742, 2.866, 1.679], [1.762, 2.972, 6.881], [6.358, 4.219, 3.949], [0.68, 9.798, 4.358], [8.948, 0.041, 2.86], [7.767, 3.397, 8.639], [9.995, 3.764, 4.415], [4.041, 8.741, 8.312], [6.657, 8.466, 2.241], [0.929, 4.602, 1.662], [4.38, 2.714, 1.37]], "O": [[3.086, 2.724, 10.339], [5.111, 2.346, 3.325], [2.31, 8.648, 3.782], [9.721, 4.546, 2.402], [2.165, 4.768, 5.995], [2.404, 3.121, 2.26], [4.873, 4.078, 5.404], [6.235, 2.021, 8.73], [8.38, 3.686, 10.586], [6.888, 3.89, 6.925], [3.079, 8.23, 1.114], [2.061, 9.12, 8.937], [8.035, 7.166, 3.082], [1.636, 7.6, 6.114], [7.092, 5.491, 9.038], [9.235, 8.214, 8.934], [9.201, 0.951, 0.922], [4.909, 8.044, 3.281], [0.959, 1.882, 8.43], [3.315, 1.745, 7.53], [0.217, 2.902, 0.671], [4.481, 4.558, 7.995], [2.638, 2.356, 5.161], [7.271, 9.799, 3.726], [7.105, 4.158, 2.034], [0.698, 6.888, 8.525], [7.351, 7.439, 6.837], [2.07, 0.37, 3.6], [8.551, 9.194, 1.476], [2.669, 5.566, 0.726], [6.778, 5.9, 4.993], [3.362, 6.813, 9.181], [4.583, 4.649, 2.675], [5.868, 1.686, 0.635], [3.2, 0.777, 1.285], [5.111, 4.284, 0.109], [1.73, 4.333, 8.519], [5.812, 6.843, 1.188], [0.117, 10.217, 2.365], [4.178, 10.558, 9.367], [1.093, 4.547, 3.774], [9.556, 4.652, 8.319], [10.243, 10.366, 8.415], [4.518, 10.413, 4.022], [9.566, 8.598, 6.353], [9.249, 2.134, 8.427], [0.789, 6.594, 2.228], [3.12, 6.221, 3.996], [5.358, 1.194, 5.884], [10.68, 2.677, 6.013], [7.607, 1.51, 2.835], [8.574, 6.525, 0.488], [0.202, 5.301, 10.567], [1.094, 10.485, 6.261], [8.061, 3.37, 4.494], [7.874, 10.363, 9.677], [5.998, 8.958, 8.624], [9.742, 0.161, 4.731], [8.01, 0.152, 6.786], [10.737, 8.272, 0.245], [10.261, 2.114, 3.047], [0.906, 0.359, 10.739], [4.345, 6.986, 6.771], [5.541, 9.81, 1.213], [10.279, 8.079, 3.902], [3.767, 9.505, 6.504], [9.896, 5.722, 5.156]], "Sc": [[3.757, 8.015, 5.064], [2.349, 6.137, 7.39], [3.303, 0.484, 5.542], [1.046, 6.576, 4.323], [1.8, 7.482, 10.46], [2.473, 0.878, 9.521]], "Zr": [[9.596, 6.322, 9.44], [0.447, 8.711, 7.598], [8.587, 7.213, 5.095], [5.129, 2.683, 7.173], [3.512, 9.837, 2.344], [5.994, 0.157, 10.184], [10.729, 3.352, 9.437], [6.16, 0.782, 4.13], [6.063, 5.812, 6.973], [3.478, 4.63, 9.745], [3.951, 6.566, 2.101], [6.896, 5.312, 0.367], [9.794, 10.126, 10.49], [1.118, 1.269, 1.835], [9.885, 0.837, 6.807], [3.139, 4.032, 4.175]]}}, "run_times": ["melt and quench on the learned potential PET-MAD-S 1.6 (with VASP's single points, to correct its pressure), 6 runs (97 to 102 atoms): 8,194 to 12,671 s each on 4 vCPUs (AMD EPYC).", "r²SCAN+rVV10 relaxation in VASP, 6 runs (97 to 102 atoms): 591 to 2,123 s each on 16 vCPUs (AMD EPYC, Intel Xeon).", "r²SCAN response to a field in VASP, 4 runs (97 to 102 atoms): 1,124 to 5,364 s each on 16 vCPUs (AMD EPYC, Intel Xeon).", "r²SCAN+rVV10 force constants in VASP, 4 runs (97 to 102 atoms): 554 to 2,565 s each on 16 vCPUs (AMD EPYC, Intel Xeon).", "r²SCAN+rVV10 elastic constants in VASP, 6 runs (97 to 102 atoms): 1,121 to 1,896 s each on 16 vCPUs (AMD EPYC, Intel Xeon).", "HSE06 levels in VASP, 4 runs (97 to 102 atoms): 191 to 422 s each on 16 vCPUs (AMD EPYC, Intel Xeon).", "r²SCAN optical spectrum in VASP, 4 runs (97 to 102 atoms): 571 to 1,527 s each on 16 vCPUs (AMD EPYC, Intel Xeon)."]}